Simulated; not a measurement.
{"formula": "K2IrO4", "space_group": "C2/m", "property": "electric field gradients and quadrupole couplings", "method": {"name": "r²SCAN", "program": "dft", "known_error": "These runs use the DFT code's usual PAW data, as the ground state did."}, "notes": ["The gradients are for atoms at rest. Vzz is the tensor's principal value of largest size. A coupling is the size of eQVzz/h, for the isotope's tabulated quadrupole moment Q (Stone, IAEA, INDC(NDS)-0833, 2021). A site's number counts its element's sites in the structure's order.", "Spin–orbit coupling is left out, which can move the gradients at and beside Ir. In our tests it moved some heavy elements' by next to nothing, and Bi's in Bi₂Se₃ by over half.", "The gradients are those of the magnetic state, whose order, uneven filling of the orbitals or slight distortion can give a site a gradient or an asymmetry that the structure's symmetry forbids. Where it makes a site's atoms differ, the largest is given. An NQR line leaves out the hyperfine field of that order, which would split it.", "The gradient at Ir depends on how its open d shell is filled, which spin–orbit coupling, left out here, can change. In our tests on four salts of Fe with nearly degenerate d orbitals, the splittings were mostly 1.6 to 3 times too large.", "The remaining notes are on the crystal's structure and ground state.", "The magnetic orders were compared without spin–orbit coupling, which is strong on Ir, and can change which is lowest.", "r²SCAN can choose the wrong magnetic order, or give one to a crystal that really has none."], "caution": "Some of these results are doubtful; see the notes after them.", "structure": {"cell": {"a": 11.108, "b": 3.158, "c": 6.6, "beta": 117.68}, "sites": [["K", "4i", 0.3377, 0, 0.3173], ["Ir", "2a", 0, 0, 0], ["O", "4i", 0.0427, 0, 0.3024], ["O", "4i", 0.3763, 0, 0.9451]], "relaxed_in": "r²SCAN", "starting_structure": "a calculated one from the Alexandria database"}, "values": {"sites": {"K": {"Vzz_1e21_V_per_m2": -1.94, "asymmetry": 0.92, "isotope": "39K", "quadrupole_coupling_size_MHz": 2.83, "highest_NQR_line_MHz": 1.6}, "Ir": {"Vzz_1e21_V_per_m2": 23.8, "asymmetry": 0.18, "Vzz_axis": "at 90° to its shortest bond (to O)", "isotope": "191Ir", "quadrupole_coupling_size_MHz": 469, "highest_NQR_line_MHz": 236}, "O1": {"Vzz_1e21_V_per_m2": -4.26, "asymmetry": 0.92, "isotope": "17O", "quadrupole_coupling_size_MHz": 2.63, "highest_NQR_line_MHz": 0.706}, "O2": {"Vzz_1e21_V_per_m2": 8.86, "asymmetry": 0.92, "isotope": "17O", "quadrupole_coupling_size_MHz": 5.49, "highest_NQR_line_MHz": 1.47}}}, "ground_state": {"method": "r²SCAN", "program": "dft", "energy_above_hull_meV_per_atom": 3, "magnetic_order": "antiferromagnetic"}, "notes_on_the_results": {"notes": ["By Löwdin's projections in the DFT code, Ir's d orbitals hold 6.66 electrons, and dxy + dx²−y² − (dxz + dyz)/2 − dz² is +0.10, with z along the axis of Vzz. These counts move charge from anions to cations, so they compare only between sites with like neighbours, and to about 0.03 electron. A positive imbalance makes Vzz more positive, but uneven p orbitals, which aren't counted, often outweigh it.", "The gradient at Ir is less sure than the known error says.", "Where the asymmetry is near 1, Vzz's sign and axis say little.", "The remaining notes are on the crystal's structure and ground state.", "In its magnetic order, a distortion strains the crystal by up to 0.5% and shifts atoms by up to 0.01 Å, which is averaged out in the structure that is given.", "Without a U, the gap in r²SCAN of a compound with moments on an open d shell can be several times too narrow.", "We don't give the band gap with spin–orbit coupling, which is in doubt."]}, "run_times": {"this_property": ["r²SCAN single point with electric field gradients (14 atoms, 480 k-points, spin-polarised): 29 s on 16 vCPUs (Intel Xeon).", "r²SCAN single point (14 atoms, 480 k-points, spin-polarised): 39 s on 16 vCPUs (AMD EPYC).", "Together these used 18 vCPU-minutes."]}}